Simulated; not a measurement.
{"formula": "Cs3Sr2NpO6", "space_group": "C2/m", "property": "relaxed structure and formation energy", "method": {"name": "r²SCAN+U (U = 1 eV on Np)", "program": "dft", "known_error": "On 18 oxides and halides of Np and Pu in our tests, each left out of the fit of its elements' energies, it missed measured formation enthalpies by 0.04 eV per atom on average, but, partly against estimated enthalpies, it put some halides 0.05 to 0.27 too low."}, "notes": ["A learned potential took the relaxation's first steps, and DFT finished it. No distortion of lower symmetry was looked for, except any that an order of spins or orbitals brings, so the crystal may be unstable against one.", "The values with spin–orbit coupling rest on a further run, with no atom moved and the spins started along c. All the others leave it out.", "The hull is built from a list of measured and predicted phases of these elements, in the same method. Most of those were relaxed by a learned potential and then loosely by DFT, which in a few left the potential's cell as it was.", "The energies of the metals with a U, and of O₂, F₂ and Cl₂, each have a shift that is fitted to measured formation enthalpies.", "A label such as Cs1 counts that element's sites, in the structure's order.", "The formation energy is relative to bcc Cs, fcc Sr (ferromagnetic in r²SCAN, unlike the real metal; the moments lower that metal by about 8 meV per Sr atom), Np's fitted energy and O₂'s fitted energy.", "Our list of phases has no other structure of this formula, so none was compared.", "The moments on neptunium are the spins alone, without the orbital moment, which opposes the spin and is usually as large or larger. The real moments on neptunium, and their order, may be quite different, or they may vanish.", "Neptunium has no stable isotope, so this crystal is radioactive.", "The formation energy isn't corrected for spin–orbit coupling.", "In our tests on NpO₂ and PuO₂, the gap in r²SCAN+U was 0.9 to 1.4 eV too narrow (against the measured gaps in McCleskey et al., J. Appl. Phys. 113, 013515, 2013).", "With spin–orbit coupling a gap in r²SCAN+U is usually too narrow, so it needn't be nearer the real one than the gap without.", "r²SCAN+U can choose the wrong magnetic order, or give one to a crystal that really has none."], "caution": "Some of these results are doubtful; see the notes after them.", "values": {"formation_energy_eV_per_atom": -2.61, "energy_above_hull_meV_per_atom": 0, "band_gap_eV": 1.78, "gap_is_direct": false, "least_direct_gap_eV": 1.82, "density_g_per_cm3": 6.23, "volume_Å3_per_atom": 20.15, "magnetic_order": "ferromagnetic", "kind_of_order_is_decided_in_this_method": false, "net_moment_μB_per_formula_unit": 2.0, "band_gap_with_spin_orbit_eV": 1.59, "dimensions_of_bonding": 3, "is_polar": false, "nearest_neighbours_Å": {"Np–O": 2.17, "Sr–O": 2.57, "Cs–O": 3.0}, "neighbours": {"Cs1": "6 O (4 at 3.02 and 2 at 3.27 Å)", "Cs2": "6 O (2 at 3.00, 2 at 3.02 and 2 at 3.30 Å)", "Sr": "6 O at 2.57 Å [SrO₆ octahedron, angles 70 to 101°]", "Np": "6 O (4 at 2.17 and 2 at 2.21 Å) [NpO₆ octahedron, angles 86 to 94°]", "O1": "1 Np at 2.21 Å, 2 Sr at 2.57 Å and 3 Cs (2 at 3.00 and 1 at 3.27 Å)", "O2": "1 Np at 2.17 Å, 2 Sr at 2.57 Å and 3 Cs (2 at 3.02 and 1 at 3.30 Å)"}, "shortest_distances_of_other_pairs_Å": {"Cs–Cs": 3.67, "Sr–Sr": 3.67, "Sr–Np": 3.69}, "lowest_mixture_of_other_formulas": [{"formula": "Cs4NpO5", "space_group": "I4/m", "share_of_atoms": 0.556, "formation_energy_eV_per_atom": -2.3, "structure_is_by_analogy": true}, {"formula": "SrO", "space_group": "Fm-3m", "share_of_atoms": 0.222, "formation_energy_eV_per_atom": -3.05, "structure_is_from": "the Materials Project"}, {"formula": "Sr2NpO4", "space_group": "Pbam", "share_of_atoms": 0.194, "formation_energy_eV_per_atom": -3.36, "structure_is_from": "OQMD"}, {"formula": "Cs", "share_of_atoms": 0.028}], "energy_above_that_mixture_meV_per_atom": -1}, "structure": {"cell": {"a": 6.4, "b": 11.067, "c": 7.151, "beta": 107.28}, "sites": [["Cs", "2a", 0, 0, 0], ["Cs", "4g", 0, 0.3313, 0], ["Sr", "4h", 0, 0.1659, 0.5], ["Np", "2d", 0, 0.5, 0.5], ["O", "4i", 0.268, 0, 0.6762], ["O", "8j", 0.1997, 0.3562, 0.6694]], "relaxed_in": "r²SCAN+U (U = 1 eV on Np)", "before_relaxation": {"source": "a calculated one from the Alexandria database", "space_group": "C2/m", "cell": {"a": 6.448, "b": 11.148, "c": 7.202, "beta": 107.12}, "sites": [["Cs", "2a", 0, 0, 0], ["Cs", "4g", 0, 0.3318, 0], ["Sr", "4h", 0, 0.1662, 0.5], ["Np", "2d", 0, 0.5, 0.5], ["O", "4i", 0.27, 0, 0.6751], ["O", "8j", 0.1997, 0.3572, 0.6695]]}}, "notes_on_the_results": {"notes": ["The lowest orders that were compared lie within 1 meV per magnetic atom of each other, so in this method the crystal would order only below about 10 K, if at all, unless other pairs of spins couple more strongly.", "Through its 6 O, Sr shares edges with 3 Sr and 3 Np. Through its 6 O, Np shares edges with 6 Sr. That count leaves out Cs.", "The magnetic order is undecided, since the lowest states are too close to rank with confidence.", "The gap depends on the order: in r²SCAN+U and on the same k-points, another state, with opposed spins and no net moment, has a gap that is 0.06 eV wider.", "An order of the f orbitals strains the crystal by up to 0.2% and shifts atoms by up to 0.01 Å, which is averaged out in the structure that is given.", "Occupations of the f shells' natural orbitals, out of 1 for each spin, with U = 1 eV on Np: Np, majority 1.00, 0.99, 0.31, 0.28, 0.18, 0.10, 0.09 and minority 0.19, 0.17, 0.16, 0.09, 0.08, 0.05, 0.00. These 5f orbitals are found without spin–orbit coupling, which would mix them, so the real states are combinations of them.", "The electrons with a U may settle in several states, and this is the lowest that a search found in this cell. The orbitals with a U have less symmetry than the starting structure, and the atoms were free to follow.", "The band gap is indirect, from the zone-boundary point k = (0, 1, 0) to a point near k = (0.29, 0.57, −0.22). Both edges of the gap belong to the majority spin. The least direct gap within one spin lies at a point near k = (0.24, 0.81, −0.24). Here k is in the reciprocal axes of the conventional cell."]}, "run_times": {"relaxation_and_ground_state": ["The learned potential PET-OMat, first guess at the structure, which DFT may not use (12 atoms): 7 s on 4 vCPUs (AMD EPYC).", "r²SCAN+U single point, 12 runs (12 atoms): from 21 s (48 k-points, light settings) to 3.6 min (48 k-points, spin-polarised) on 4 vCPUs (Intel Xeon), summing to 13 min.", "r²SCAN+U single point, 8 runs (spin-polarised): from 18 s to 38 s (both of those: 24 atoms, 24 k-points, light settings) on 16 vCPUs (Intel Xeon), summing to 4.0 min.", "r²SCAN+U search for the lowest filling of the orbitals, 3 runs (12 atoms, 18 k-points, spin-polarised, light settings): 33 to 85 s each on 4 vCPUs (Intel Xeon), summing to 2.9 min.", "r²SCAN+U relaxation, 6 runs (spin-polarised): from 57 s (12 atoms, 36 k-points, 9 steps) to 5.5 min (24 atoms, 96 k-points, 2 steps) on 16 vCPUs, summing to 12 min.", "r²SCAN+U single point with band energies, 2 runs (12 atoms, 192 k-points, spin-polarised): 43 s (bands at 67 k-points) and 1.8 min (bands at 181 k-points) on 16 vCPUs (Intel Xeon).", "r²SCAN+U single point with band energies (12 atoms, 3×3×3 k-mesh, bands at 17 k-points, spin-polarised): 57 s on 4 vCPUs (Intel Xeon).", "r²SCAN+U+SOC single point with band energies, 2 runs (12 atoms, 3×3×3 k-mesh): 79 s (bands at 17 k-points) and 8.6 min (with a search for the band edges over many further k-points) on 16 vCPUs (Intel Xeon).", "Together these used 8.7 vCPU-hours."]}}